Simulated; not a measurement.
{"formula": "Bi2O3", "space_group": "Pm", "property": "electric field gradients and quadrupole couplings", "method": {"name": "r²SCAN", "program": "dft", "known_error": "In our tests on 74 crystals, 83 quadrupole couplings of various elements lay typically 10% from the measured ones, and within 25% four times in five, though small ones can be far off."}, "notes": ["The gradients are for atoms at rest. Vzz is the tensor's principal value of largest size. A coupling is the size of eQVzz/h, for the isotope's tabulated quadrupole moment Q (Stone, IAEA, INDC(NDS)-0833, 2021, and for Bi arXiv:2503.19488). A site's number counts its element's sites in the structure's order. The gradients are calculated with harder PAW data than usual, which can change the gradients at elements other than Bi by about a tenth.", "Spin–orbit coupling is left out, which can move the gradients at and beside Bi. In our tests it moved some heavy elements' by next to nothing, and Bi's in Bi₂Se₃ by over half.", "The remaining notes are on the crystal's structure and ground state.", "With spin–orbit coupling a gap in r²SCAN is usually too narrow, so it needn't be nearer the real one than the gap without."], "caution": "Some of these results are doubtful; see the notes after them.", "structure": {"cell": {"a": 4.281, "b": 3.664, "c": 5.568, "beta": 95.67}, "sites": [["Bi", "1a", 0, 0, 0], ["Bi", "1b", 0.4503, 0.5, 0.4603], ["O", "1a", 0.246, 0, 0.6538], ["O", "1a", 0.4627, 0, 0.1867], ["O", "1b", 1.0091, 0.5, 0.2323]], "relaxed_in": "r²SCAN", "starting_structure": "a calculated one from the Alexandria database"}, "values": {"sites": {"Bi1": {"Vzz_1e21_V_per_m2": -45.8, "asymmetry": 0.22, "Vzz_axis": "towards a neighbouring O", "isotope": "209Bi", "quadrupole_coupling_size_MHz": 467, "highest_NQR_line_MHz": 77.6}, "Bi2": {"Vzz_1e21_V_per_m2": -37.6, "asymmetry": 0.79, "Vzz_axis": "towards a neighbouring O", "isotope": "209Bi", "quadrupole_coupling_size_MHz": 384, "highest_NQR_line_MHz": 60.6}, "O1": {"Vzz_1e21_V_per_m2": -6.4, "asymmetry": 0.59, "isotope": "17O", "quadrupole_coupling_size_MHz": 3.96, "highest_NQR_line_MHz": 1.12}, "O2": {"Vzz_1e21_V_per_m2": 4.57, "asymmetry": 0.94, "isotope": "17O", "quadrupole_coupling_size_MHz": 2.83, "highest_NQR_line_MHz": 0.755}, "O3": {"Vzz_1e21_V_per_m2": -4.64, "asymmetry": 0.85, "isotope": "17O", "quadrupole_coupling_size_MHz": 2.87, "highest_NQR_line_MHz": 0.778}}}, "ground_state": {"method": "r²SCAN", "program": "dft", "energy_above_hull_meV_per_atom": 111, "magnetic_order": "none"}, "notes_on_the_results": {"notes": ["By Löwdin's projections, Bi1's p orbital along the axis of Vzz holds 0.67 electrons, and the two across it 0.55 each on average; Bi2's p orbital along the axis of Vzz holds 0.66 electrons, and the two across it 0.54 each on average. These counts move charge from anions to cations, so they compare only between sites with like neighbours, and to about 0.03 electron. In our tests an imbalance of under 0.2 electron followed the gradient poorly.", "Where the asymmetry is near 1, Vzz's sign and axis say little.", "The remaining notes are on the crystal's structure and ground state.", "The crystal lies 111 meV per atom above another structure of this formula, a measured one (COD 1526458) in space group P2_1/c.", "Without spin–orbit coupling, a wide gap in r²SCAN of an oxide of Bi is typically within about 10% of the measured edge of absorption."]}, "run_times": {"this_property": ["r²SCAN single point with electric field gradients (5 atoms, 420 k-points, 800 eV cutoff): 42 s on 4 vCPUs (Intel Xeon).", "r²SCAN single point (5 atoms, 420 k-points): 22 s on 4 vCPUs (Intel Xeon).", "Together these used 4.3 vCPU-minutes."]}}